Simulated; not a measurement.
{"formula": "K2PbHgI4", "space_group": "C2/m", "property": "Bader charges", "method": {"name": "r²SCAN+rVV10, with Bader's analysis of the density", "program": "our DFT code", "known_error": "In our tests on over 100 crystals, our DFT code's and VASP's mean charges of an element differed by 0.01 e in the median, and by about 0.3 e at most, in perchlorates, where our DFT code's match a calculation with all the electrons."}, "notes": ["Sites are numbered by element in the order of the structure's list, and are given only where an element's atoms differ by 0.05 e or more.", "A Bader charge is not an oxidation state: in a salt it's usually smaller, and in an alloy it also counts how the atoms share the space.", "Our own script averages the atoms' charges, and gives any maximum of the density on a bond between two like atoms of a non-metal or metalloid to those atoms.", "The values leave out spin–orbit coupling.", "The remaining notes are on the crystal's structure and ground state.", "Without spin–orbit coupling, the gap in r²SCAN+rVV10 of a halide of Tl or Pb is typically about 10% too narrow.", "With spin–orbit coupling a gap in r²SCAN+rVV10 is usually too narrow, so it needn't be nearer the real one than the gap without."], "values": {"mean_charges_e": {"K": 0.83, "Pb": 1.03, "Hg": -0.07, "I": -0.65}, "charges_of_unlike_sites_e": {"I1": -0.68, "I2": -0.63}, "mean_basin_volumes_Å3": {"K": 22.5, "Pb": 26.9, "Hg": 44.6, "I": 51.6}}, "structure": {"cell": {"a": 14.682, "b": 4.784, "c": 9.734, "beta": 109.24}, "sites": [["K", "4i", 0.1968, 0, 0.7063], ["Pb", "2a", 0, 0, 0], ["Hg", "2d", 0, 0.5, 0.5], ["I", "4i", 0.1415, 0, 0.3281], ["I", "4i", 0.3735, 0, 0.0749]], "relaxed_in": "r²SCAN+rVV10", "starting_structure": "a calculated one from the Alexandria database"}, "ground_state": {"method": "r²SCAN+rVV10", "program": "our DFT code", "energy_above_hull_meV_per_atom": 64, "magnetic_order": "none"}, "run_times": {"this_property": ["Our DFT code, r²SCAN+rVV10 single point with Bader charges (8 atoms, 120 k-points): 38 s on 4 vCPUs (Intel Xeon)."]}}